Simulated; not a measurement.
{"formula": "NbCuGaAl", "space_group": "Pmmm", "property": "optical response and colour of a metal", "method": {"name": "r²SCAN", "program": "dft", "known_error": "In our tests on 21 metals, its reflectance near 633 nm missed the measured one by 4 percentage points in the median, but by 19 to 28 in copper, TiN and AuAl₂, and in an earlier test by 38 in VN."}, "notes": ["The spectrum is that of independent particles, without local fields or spin–orbit coupling. The free electrons' damping isn't calculated, but taken as 0.1 eV. The transitions between bands are smeared by 0.1 eV, and their lifetimes, which would smooth peaks and dips, are left out.", "A reflectance is a flat surface's at normal incidence, and the colour is that of its mirror reflection in daylight. They and ε are means over polarisations. The film is free-standing and has that mean ε, and the sunlight is AM1.5G. The sphere is far smaller than the wavelength, and a value for a range is a mean over photon energy.", "r²SCAN puts the filled d bands of Cu too high, so any transitions from them begin too low, in a true metal by some tenths of an eV.", "The lowest plasmon is taken as the first energy at which ε₁ rises through zero with an ε₂ under 2, or under 5 if that zero is sharp. The strongest peak of energy loss can lie far higher. Over 8 eV ε₁ often grazes zero, so the plasmon can be many eV wide, and another zero could have counted. Its energy hasn't been tested against measurement."], "structure": {"cell": {"a": 3.776, "b": 3.914, "c": 3.971}, "sites": [["Nb", "1a", 0, 0, 0], ["Cu", "1g", 0, 0.5, 0.5], ["Ga", "1f", 0.5, 0.5, 0], ["Al", "1d", 0.5, 0, 0.5]], "relaxed_in": "r²SCAN", "starting_structure": "a calculated one from the Alexandria database"}, "values": {"unscreened_plasma_energy_of_free_electrons_eV": 4.84, "least_unscreened_plasma_energy_over_polarisations_eV": 4.74, "polarisation_of_plasmon_and_onset": "none, as they are those of the mean ε", "lowest_plasmon_eV": 17.21, "interband_onset_eV": null, "reflectance_percent": {"450 nm": 45, "550 nm": 45, "633 nm": 45, "650 nm": 45}, "permittivity_at_633_nm": {"ε1": 8.5, "ε2": 16}, "interband_ε2": {"0.5 eV": 16, "0.75 eV": 14, "1 eV": 10, "1.25 eV": 12, "1.5 eV": 13, "2 eV": 16, "3 eV": 16, "5 eV": 12}, "colour_CIELAB": {"L*": 73, "a*": 0, "b*": 1, "C*": 1}, "sunlight_absorbed_by_an_opaque_piece_percent": 51, "daylight_through_a_10_nm_film_percent": 28, "width_of_hyperbolic_range_eV": 0.0, "absorption_of_a_small_sphere_in_water_um2_per_um3": {"400 to 700 nm": 11, "700 to 1350 nm": 7.4}, "mean_interband_ε2_from_800_to_2500_nm": 13}, "ground_state": {"method": "r²SCAN", "program": "dft", "energy_above_hull_meV_per_atom": 29, "magnetic_order": "none"}, "notes_on_the_results": {"notes": ["The free electrons' plasma energy is 4.84 eV (4.9 along a, 4.9 along b and 4.7 along c). The mean ε₁ first rises through zero at 1.09 eV, but with an ε₂ of 12 that is too damped to count as a plasmon. The lowest zero that is sharp, or has little loss, is the plasmon at 17.21 eV.", "Up to 8 eV, the mean ε₂ of the transitions between bands has local peaks of 16 at 2.1 eV, 16 at 3.0 eV and 13 at 5.6 eV. It is already over 1 at 0.3 eV, the lowest energy that is looked at, so no onset is given. A clear window, in which it stays under 1 just above the plasmon, is looked for only where the plasmon lies under 5 eV.", "At 633 nm, depending on the polarisation, it reflects 48% along a, 44% along b and 42% along c, a contrast of 7 points by the unrounded values.", "Between 0.5 and 5 eV, a small sphere of it in water absorbs with its most prominent peak at 1.06 eV, where its cross-section for each volume is 9.3 μm² per μm³ and ε is −3.5 + 9.9i for the polarisation that absorbs most. By 5 eV that cross-section has risen further, to 36. The sphere's plasmon needs ε₁ near −3.5 and a small ε₂.", "From 4.81 eV to 5.98 eV, ε₁ is negative for one polarisation and positive for another, and that is the widest of several such stretches. But to count as hyperbolic it has to be larger in size than ε₂ in both, and no such range is 0.05 eV wide. Within that stretch it comes nearest at 5.40 eV, where ε is −1.3 + 12i along a, 4.9 + 13i along b and 3.1 + 13i along c."]}, "run_times": {"this_property": ["r²SCAN single point with independent-particle optics (4 atoms, 1,024 k-points, 49 bands, k·p interpolation between the k-points): 44 s on 4 vCPUs (AMD EPYC)."]}}